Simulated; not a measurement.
{"film": "amorphous InGaZnO₄ of low density (4.75 g/cm³)", "defect": "an oxygen vacancy", "method": "Plane-wave PAW DFT in VASP 6.6.1, with the potentials In_d, Ga_d_GW, Zn, O and H, at 450 eV, in a periodic amorphous cell of about 72 metal atoms, made self-consistent at the one k-point (¼, ¼, ¼). Each run begins with a rough one in PBEsol, which in a charged cell gives a BRMIX warning, as it starts from neutral atoms. Every run is a single point at a structure that r²SCAN relaxed in our DFT code, in a cell that a learned potential had quenched. A defect's structure is a minimum from a search about one site. It needn't be the lowest there, nor its charge the stable one. The cell has one defect for about 100 O, and a uniform background cancels any charge. Its O are matched to the perfect film's by the least movement, which also names any vacant site, and a distance from the defect is from the nearest of that site and its H. r²SCAN and LAK are meta-GGAs, and HSE06 is a screened hybrid. A shift is a core electron's binding energy, as XPS sees it, less its element's mean in the perfect cell. An initial-state shift has no hole, and is that of the depth of r²SCAN's 1s level, for the metals too. A shift with the hole comes from the cost in total energy of taking an electron from one atom's O 1s, In 3d, Ga 2p or Zn 2p shell and out of the cell, while the valence electrons relax, without spin, and the atoms and the other core electrons are held. That cost less the 1s level's depth is set against its mean over eight O, or two atoms of that metal, drawn at random from the perfect cell, and the difference is added to the initial-state shift. A defect's cell is aligned with the perfect one on the levels of the half of the atoms that lie furthest from the defect. The atoms described are any hydroxyl's O, the nearest metal to any H on metal and, where electrons are trapped, the nearby metal or pair of metals whose spheres gain most s electrons in r²SCAN. Beside an H, those must also match the metals that hold the electrons in our DFT code. If that leaves no O or no metal, the most changed one is added, which is that within 4 Å whose 1s level the defect moves most, up or down. In, Ga and Zn count as bonded to O within 2.65, 2.35 and 2.5 Å, and to H within 2.45, 2.2 and 2.25, and H to O within 1.3.", "film's_making": "The film is modelled by 8 cubic, periodic and stoichiometric cells of 168 atoms, with no surface and no hydrogen of their own. A learned potential cooled each from a melt, at 10 K/ps from 1,900 to 700 K, in a swollen box that it then released, which left it less dense, with wider voids. r²SCAN relaxed the cells to zero pressure, though a cube keeps a shear stress of about 1 GPa, and aged them: it put a vacancy (neutral, and +2) or a proton at each O, or a hydride beside each metal atom, relaxed, undid that and relaxed again, and kept any form that was over 0.04 eV lower with no O–O or metal–metal bond. A wider search can still find lower ones. A sputtered or ALD film isn't made so, and its structure may differ.", "known_errors": "An initial-state shift can have the wrong sign beside a defect: in our first 450 or so defects, r²SCAN's hole added 0.4 to 1.0 eV at a hydroxyl, and took 0.3 to 1.0 eV from a metal with trapped electrons, 0.2 ± 0.1 from a hydride's metal and 0.1 ± 0.2 from an O beside a vacancy. Beside a charged defect that was alone, with no free carriers, the shifts would be roughly 0.2 eV higher for each positive charge and lower for each negative one, which can be 100% of them, and that isn't added. The few drawn atoms leave the zero of the shifts with a hole unsure by about 0.04 eV, or 8% of a shift of 0.5 eV. In five defects' cells, a cutoff of 600 eV or four k-points moved r²SCAN's shifts by at most 0.01 eV, or 2% of their mean size. Between gases, such shifts were within about 5% of those of PySCF with all electrons, though each metal had only two or three gases. No larger cell was tried, and no second code has repeated a film.", "lab_check": "Against hydroxyls' measured O 1s shifts in eight crystalline hydroxides and oxyhydroxides, r²SCAN's were 14% (0.16 eV) off on average, mostly too small, which passes our bar of 25%. LAK's and HSE06's were 12% off. In amorphous InGaZnO₄, ZnGa₂O₄ and ZnAl₂O₄, seven separations of O 1s from a metal's line, less the same in that metal's own oxide, were 92% (0.23 eV) off in r²SCAN, which misses that bar, though the sources themselves scatter by 0.1 to 0.3 eV. The shifts of metal–metal bonds in GaSe and InSe had the right sign and were 33% too small, but are too few for a test. No shift at a vacancy or a hydride was checked.", "series": "XPS shifts: oxygen vacancies in amorphous InGaZnO₄ of low density (4.75 g/cm³)", "cell": {"name": "cell 2, site 135", "atoms_with_no_defect": "In24 Ga24 Zn24 O96", "side_Å": 13.91, "film's_density_g/cm³": 4.75}, "charge": "+2", "metals_about_the_vacant_site_in_the_perfect_film": "GaZn2", "atoms_within_4_Å_of_the_defect_or_described_below,_by_their_numbers_in_this_cell,_xyz_in_Å": "the vacant site: 0.00 0.00 0.00; Ga 38: -0.27 0.21 -2.44; Zn 59: -2.33 -0.02 1.56; Zn 55: 2.40 1.42 0.63; O 79: 1.13 2.72 -0.05; In 9: -0.95 2.81 -0.17; O 80: -0.41 2.01 -2.17; O 138: -1.95 1.83 1.44; O 75: -1.92 -0.54 -2.38; O 99: 1.35 -0.21 -2.84; O 88: 2.60 0.11 2.13; O 120: -3.10 -1.28 0.46; O 147: 3.35 0.30 -0.63; Ga 47: -2.92 -1.79 -1.38; O 90: -1.88 -0.30 3.34; Ga 37: 2.97 0.54 -2.43; Ga 32: 1.54 0.22 3.68", "atoms": [{"line": "O 1s of atom 80", "is": "the most changed O within 4 Å", "neighbours_(and_how_many_O_each_metal_has)": "Ga at 1.82 Å (3 O), Ga at 1.89 Å (4 O), In at 2.22 Å (5 O)", "from_the_defect_Å": 2.98, "in_the_perfect_film": "Ga at 1.89 Å (4 O), Ga at 1.90 Å (4 O), In at 2.15 Å (5 O)", "moved_from_there_Å": 0.44, "initial-state_shift_in_r²SCAN_eV": 1.06, "of_which_the_change_from_the_perfect_film_eV": 0.93, "shift_with_the_hole_eV": {"r²SCAN": 1.03, "LAK": 1.04, "HSE06": 1.13}}, {"line": "Zn 2p of atom 59", "is": "the most changed metal within 4 Å", "neighbours": "O at 1.84, 1.86 and 1.89 Å; nearest metal Zn at 2.71 Å", "from_the_defect_Å": 2.8, "in_the_perfect_film": "O at 1.91, 1.92, 2.00 and 2.02 Å; nearest metal Zn at 2.77 Å", "moved_from_there_Å": 0.92, "initial-state_shift_in_r²SCAN_eV": 0.99, "of_which_the_change_from_the_perfect_film_eV": 1.15, "shift_with_the_hole_eV": {"r²SCAN": 0.92, "LAK": 0.89, "HSE06": 0.98}}], "other_atoms_within_4_Å": {"columns": "the atom (and its neighbours), its distance from the defect in Å, its initial-state shift in r²SCAN, and the change in that from the perfect film, in eV", "rows": ["Ga 38 (3 O, was 4 O) 2.47 1.49 1.10", "Zn 55 (4 O) 2.86 -0.01 0.44", "O 79 (InZn2) 2.95 -0.11 0.43", "In 9 (5 O) 2.97 0.59 0.52", "O 138 (InZn3) 3.04 0.63 0.59", "O 75 (Ga2Zn) 3.11 1.95 0.71", "O 99 (Ga2, was Ga3) 3.15 0.24 -0.09", "O 88 (InGaZn2) 3.37 0.21 0.01", "O 120 (InGaZn2) 3.38 1.21 0.46", "O 147 (InGaZn) 3.42 -0.42 0.06", "Ga 47 (4 O) 3.69 1.01 0.34", "O 90 (GaZn2) 3.85 -0.11 0.29", "Ga 37 (4 O) 3.88 -0.29 0.25", "Ga 32 (4 O) 3.99 0.05 0.01"]}, "initial-state_shifts_in_r²SCAN_of_the_cell's_95_O": {"mean_change_from_the_perfect_film_of_the_9_within_4_Å_eV": 0.38, "greatest_eV": {"here": 1.95, "at_the_same_sites_in_the_perfect_film": 1.26}, "number_over_+0.8_eV": {"here": 5, "at_the_same_sites_in_the_perfect_film": 3}}, "rough_addition_to_the_shifts_beside_the_defect_if_it_were_alone,_with_no_background_or_free_carriers,_as_a_point_charge_in_the_film's_calculated_static_permittivity_eV": 0.6, "mean_seconds_for_one_hole_on_16_vCPUs,_with_the_last_two_starting_from_r²SCAN's_orbitals": {"the start in PBEsol": 286, "r²SCAN": 496, "LAK": 548, "HSE06": 2854}, "run_times": ["r²SCAN ground state, with core levels and field gradients, in VASP, 2 runs (167 to 168 atoms): 542 to 631 s each on 16 vCPUs (Intel Xeon).", "single points with a core hole in r²SCAN, then LAK, then HSE06, in VASP, 2 runs (167 atoms): 3,782 to 4,590 s each on 16 vCPUs (AMD EPYC, Intel Xeon).", "LAK ground state, with core levels and field gradients, in VASP (167 atoms): 1,112 s on 16 vCPUs (AMD EPYC).", "HSE06 ground state, with core levels and field gradients, in VASP (167 atoms): 4,082 s on 16 vCPUs (AMD EPYC)."]}